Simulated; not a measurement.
{"formula": "FeRh2Cu", "space_group": "P4/mmm", "property": "plasma frequency and Fermi velocity", "method": {"name": "r²SCAN", "program": "The DFT code and BoltzTraP2 26.3.1", "known_error": "In our tests on 28 metals, its plasma frequencies missed the measured ones by 13% in the median and were mostly too high, most of all in the magnets Fe and FeSn, at 1.7 and 2.6 times the measured."}, "notes": ["BoltzTraP2 interpolated the bands from 680 irreducible k-points. The sums over the Fermi surface are at 300 K, without spin–orbit coupling. The plasma frequency is Drude's, unscreened. All electrons are taken to have one mean free path λ, which isn't calculated. Correlations that make electrons heavier are left out.", "These are the figures of the magnetic order that is given, and can change much with that order.", "The remaining notes are on the crystal's structure and ground state.", "r²SCAN puts the magnetic metals Cr, Fe and Co too low in energy beside many of their compounds, so one that has been made can seem unstable, most of all where that element is among its competing phases.", "r²SCAN can give a metal moments that are too large, or that the real one lacks, and can choose the wrong order."], "caution": "The crystal's structure or ground state is in some doubt; see the notes after the results.", "structure": {"cell": {"a": 2.999, "c": 5.799}, "sites": [["Fe", "1a", 0, 0, 0], ["Rh", "2h", 0.5, 0.5, 0.2492], ["Cu", "1b", 0, 0, 0.5]], "relaxed_in": "r²SCAN", "starting_structure": "a calculated one from the Alexandria database"}, "values": {"plasma_frequency_eV": 3.95, "rms_fermi_velocity_1e5_m_per_s": 3.19, "resistivity_times_mean_free_path_1e-16_ohm_m2": 11.4, "lowest_plasma_frequency_eV": 1.64, "highest_plasma_frequency_eV": 4.69, "resistivity_times_mean_free_path_along_best_axis_1e-16_ohm_m2": 8.11, "resistivity_times_mean_free_path_along_worst_axis_1e-16_ohm_m2": 58.8}, "ground_state": {"method": "r²SCAN", "program": "dft", "energy_above_hull_meV_per_atom": 44, "magnetic_order": "antiferromagnetic"}, "notes_on_the_results": {"notes": ["The plasma frequency is 4.69 eV in the ab plane and 1.64 along c, with a root mean square of 3.95. On their own k-mesh, these sums have 0.77 states per eV and atom at the Fermi level.", "The resistivity times λ is 8.11 × 10⁻¹⁶ Ω m² in the ab plane and 58.8 along c, with a harmonic mean of 11.4.", "The remaining notes are on the crystal's structure and ground state.", "The ground state leaves out spin–orbit coupling, which is strong on Rh, and can change or remove the moments, and with them the order and any gap."]}, "run_times": {"this_property": ["r²SCAN single point with band energies, 12 runs (16 atoms, 968 k-points, spin-polarised): from 50 s (bands at 160 k-points) to 2.0 min (bands at 227 k-points) on 16 vCPUs, summing to 13 min.", "BoltzTraP2, band interpolation and Boltzmann transport, 4 runs (16 atoms, 38 bands): from 8 s (56 irreducible k-points) to 16 s (680 irreducible k-points) on 4 vCPUs (AMD EPYC), summing to 42 s.", "Together these used 3.6 vCPU-hours."]}}